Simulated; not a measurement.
{"formula": "NbAs", "space_group": "I4_1md", "property": "dilute substitutional solute", "of": {"solute": "W"}, "method": {"name": "r²SCAN supercell, relaxed in a fixed cell and corrected for its strain", "program": "our DFT code", "known_error": "In pure non-magnetic metals, plain r²SCAN missed 22 measured heats of solution by 0.13 eV on average and up to 0.5, 32 changes of volume by 0.6 Å³ and up to 3.8, with transition metals' the worst, and 18 bindings with a vacancy by 0.07 eV and up to 0.2, and all three heats at saturation were 0.3 to 0.7 eV too high; no compound was checked."}, "notes": ["One atom of W took the place of one of Nb or As in a supercell of 48 atoms that repeats every 9.8 Å, and the atoms were relaxed in the fixed cell. Each of two unlike sites was calculated.", "No site between the atoms was calculated. Each relaxation kept its starting symmetry, so a lower form with less would have been missed. Zero-point motion and the entropy of vibrations are left out."], "caution": "Some of these results are doubtful; see the notes after them.", "values": {"replaces": "Nb", "heat_of_solution_from_its_element_eV": 0.38, "chemical_potential_of_the_replaced_atom_for_that_heat_from_its_element_eV": -1.35, "heat_of_solution_at_saturation_eV": 0.38, "change_of_volume_Å3_per_solute_atom": -3.3}, "structure": {"cell": {"a": 3.458, "c": 11.763}, "sites": [["Nb", "4a", 0, 0, 0], ["As", "4a", 0, 0, 0.4178]], "relaxed_in": "r²SCAN", "starting_structure": "a measured one from the Crystallography Open Database"}, "ground_state": {"method": "r²SCAN", "program": "our DFT code", "energy_above_hull_meV_per_atom": 0, "magnetic_order": "none"}, "notes_on_the_results": {"notes": ["Its heat of solution on Nb is 0.38 eV, counted from bcc W (space group Im-3m). That is for the growth of the host that favours the solute most, with a chemical potential, counted from the element at 0 K, of −1.35 eV for Nb, in equilibrium with solid NbAs₂ from the Materials Project. It would be 4.51 eV on As, in the growth that favours each. So those differences aren't site preferences. In a growth in which the host is poorest in Nb, the W prefers the site of Nb to that of As by 5.14 eV. In a growth in which the host is poorest in As, the W prefers the site of Nb to that of As by 3.12 eV. None of the compounds of W that were calculated would form first in that growth, so the heat at saturation is the same. The higher that is, the less dissolves.", "Relaxing moves the nearest atoms: 6 As by 0.03 Å inwards on average. By the cell's stress and the host's bulk modulus, each atom of W would shrink the crystal by 3.3 Å³, or 19% of a mean atom's volume. The W has next to no moment.", "Only the neutral solute was calculated. The host's bands only touch or overlap slightly, so the real crystal may have a gap, and a charged solute may then cost less.", "The remaining notes are on the crystal's structure and ground state.", "Only estimates put some other structures of this formula higher, so one may still be lower. They rest partly on a stored DFT result in ABINIT's r²SCAN, shifted by a fit to the scale of our DFT code's r²SCAN, and partly on a structure that a learned potential relaxed, and DFT didn't.", "The ground state's bands, in r²SCAN, touch or overlap only slightly, and that functional can close a real gap."]}, "run_times": {"this_property": ["Choice of a supercell: 3 s on 16 vCPUs (AMD EPYC).", "Our DFT code, r²SCAN single point, 7 runs: from 20 s (4 atoms, 2,304 k-points) to 3.1 min (48 atoms, 192 k-points) on 16 vCPUs, summing to 8.7 min.", "Our DFT code, r²SCAN relaxation in a fixed cell, 4 runs (48 atoms, 3×3×3 k-mesh): from 35 s to 50 s (both of those: 4 steps) on 16 vCPUs (AMD EPYC), summing to 3.0 min.", "Together these used 3.1 vCPU-hours.", "Its runs, timed or not, include those on the perfect crystal, but not any shared ones behind its elements' energies and its competing phases."]}}